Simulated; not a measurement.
{"formula": "GdY15O24", "space_group": "C2", "property": "piezoelectric response", "method": {"name": "r²SCAN, from the Berry phases and stresses of strained cells, the Born charges and the vibrations at Γ, at 0 K, with those charges from Berry phases, and with the electronic permittivity in HSE06, in its magnetic order", "program": "dft", "known_error": "In our tests of r²SCAN on three crystals like wurtzite, d₃₃ was 2 to 20% from the measured one, and a soft crystal's coefficients, or those whose electrons' and atoms' parts largely cancel, can be much further off; none of those tests was on a magnet."}, "notes": ["Perturbation theory here doesn't take r²SCAN with spin, so the electronic permittivity, on which k² and g rest in part, is HSE06's. In our tests HSE06's electronic permittivity was 5% below the measured one in MnO, and 7 to 25% below PBEsol+U's in four oxides.", "The coefficients are the independent ones of one domain, in Voigt's notation, with x along a and y in the plane of a and b. e is for a held strain, and d for a free crystal.", "The remaining notes are on the crystal's structure and ground state.", "The gap in r²SCAN is typically 20 to 30% too narrow, by our tests.", "r²SCAN can choose the wrong magnetic order, or give one to a crystal that really has none."], "caution": "Some of these results are doubtful; see the notes after them.", "structure": {"cell": {"a": 15.011, "b": 10.625, "c": 10.62, "beta": 134.96}, "sites": [["Gd", "2a", 0, -0.0004, 0], ["Y", "2a", 0, 0.5005, 0], ["Y", "2b", 0, 0.4352, 0.5], ["Y", "2b", 0, 0.9353, 0.5], ["Y", "4c", 0.0329, 0.2183, 0.7827], ["Y", "4c", 0.0325, 0.7172, 0.283], ["Y", "4c", 0.2494, 0.2171, 0.7489], ["Y", "4c", 0.2494, 0.4675, 0.5315], ["Y", "4c", 0.2498, 0.4679, 0.0327], ["Y", "4c", 0.2496, 0.7183, 0.7494], ["O", "4c", 0.1091, 0.0878, 0.7074], ["O", "4c", 0.1093, 0.3479, 0.0111], ["O", "4c", 0.1092, 0.5879, 0.5111], ["O", "4c", 0.1108, 0.8459, 0.2106], ["O", "4c", 0.1194, 0.3164, 0.4789], ["O", "4c", 0.1202, 0.6197, 0.9797], ["O", "4c", 0.12, 0.8165, 0.7607], ["O", "4c", 0.1213, 0.1201, 0.264], ["O", "4c", 0.1521, 0.3586, 0.7819], ["O", "4c", 0.1514, 0.5764, 0.2813], ["O", "4c", 0.1515, 0.8585, 0.5218], ["O", "4c", 0.1532, 0.0789, 0.0223]], "relaxed_in": "r²SCAN", "starting_structure": "a guess, made by putting other elements into another crystal's structure, and relaxing or resizing it with learned potentials"}, "values": {"largest_longitudinal_e_C_per_m2": 0.02, "largest_longitudinal_d_pC_per_N": 0.1, "largest_shear_d_pC_per_N": 0.1, "size_of_hydrostatic_d_pC_per_N": 0.1, "largest_longitudinal_g_mV_m_per_N": 0.8, "largest_thickness_coupling_k2_percent": 0.0, "largest_shear_thickness_coupling_k2_percent": 0.0, "largest_clamped_film_e31f_C_per_m2": 0.0, "largest_harvesting_figure_GPa": 0.0, "e_C_per_m2": {"e14": 0.0, "e16": 0.01, "e21": 0.02, "e22": 0.02, "e23": 0.01, "e25": 0.0, "e34": 0.01, "e36": 0.0}, "d_pC_per_N": {"d14": 0.0, "d16": 0.1, "d21": 0.0, "d22": 0.1, "d23": 0.0, "d25": 0.0, "d34": 0.1, "d36": 0.0}, "elastic_constants_GPa": {"C11": 241, "C12": 112, "C13": 92.7, "C22": 222, "C23": 113, "C33": 241, "C44": 74.6, "C55": 54.7, "C66": 73.1, "C15": -0.1, "C25": -0.1, "C35": 0.0, "C46": -0.1}}, "ground_state": {"method": "r²SCAN", "program": "dft", "energy_above_hull_meV_per_atom": 0, "magnetic_order": "ferromagnetic", "kind_of_order_is_decided_in_this_method": false}, "notes_on_the_results": {"notes": ["The longitudinal e is largest in size along b, at +0.02 C/m². Of that, 0.00 comes from the electrons with the atoms held, and +0.02 from the atoms' shifts.", "A plate's most nearly longitudinal thickness vibration has a coupling k² of under 0.1%, however the plate is cut. A shear thickness vibration's k² is under 0.1% in any cut.", "In a film that its substrate holds in the plane, the transverse coefficient e₃₁,f, which is the charge on its faces for a stretch in the plane, is up to 0.00 C/m² in size, with the film's normal along b. The harvesting figure e₃₁,f²/ε is under 0.1 GPa.", "In size, the largest longitudinal d is 0.1 pC/N, along b. The largest voltage coefficient g of a plate with electrodes on its faces, which is d over the free crystal's permittivity, both along its normal, is 0.8 mV m/N, along b. The largest shear coefficient of any cut is 0.1 pC/N in size, with the field along (x, y, z) = (0.90, 0.00, 0.44), and the shear in a plane that contains the field. The hydrostatic coefficient, which is the polarisation that an equal pressure on all sides gives, is 0.1 pC/N in size. For a field along the polar axis, in whichever sense gives the larger result, the least of the three principal strain coefficients is 0.0 pC/N. That is no further from zero than its error of 0.8 pC/N, so its sign isn't settled.", "No total e here reaches 0.1 C/m², and two programs' values can differ by 0.02 C/m², so e and the figures that follow from it are rough.", "For comparison, the crystal was relaxed again and calculated wholly in PBEsol. Its volume there is 1.9% smaller. That gives a largest longitudinal e of 0.02 C/m² and d of 0.1 pC/N. That relaxation, and any run in PBEsol with phonons or Berry phases, count in this record's times, but not in its values.", "The remaining notes are on the crystal's structure and ground state.", "The magnetic order is undecided, since the lowest states are too close to rank with confidence. The spins lie 9.2 Å or more apart and hardly couple, so they would be paramagnetic at all but the lowest temperatures."]}, "run_times": {"this_property": ["r²SCAN finite-difference Γ-point phonons with their ground state (40 atoms, 24 k-points, spin-polarised): 86 min on 16 vCPUs (AMD EPYC).", "r²SCAN single point with Berry-phase polarisation, 130 runs (40 atoms, 3×3×3 k-mesh, spin-polarised): 3.2 to 8.6 min each on 16 vCPUs (AMD EPYC), summing to 11 h.", "HSE06 single point (40 atoms, 4 k-points, spin-polarised): 2.5 min on 16 vCPUs (AMD EPYC).", "HSE06 DFPT permittivity and Born charges with their ground state (40 atoms, 4 k-points, spin-polarised): 24 min on 32 vCPUs (Intel Xeon).", "PBEsol single point, 2 runs (40 atoms, spin-polarised): 35 s (24 k-points) and 59 s (4×4×4 k-mesh) on 16 vCPUs (AMD EPYC).", "PBEsol relaxation (40 atoms, 24 k-points, spin-polarised, 6 steps): 45 s on 16 vCPUs (AMD EPYC).", "PBEsol single point with band energies, 2 runs (40 atoms, 4×4×4 k-mesh, spin-polarised): 73 s (bands at 15 k-points) and 2.4 min (bands at 70 k-points) on 16 vCPUs (AMD EPYC).", "PBEsol DFPT Γ-point phonons, permittivity and Born charges with their ground state (40 atoms, 24 k-points, 64-point k-mesh for the field's response in a reduced basis, spin-polarised): 2.1 h on 16 vCPUs (AMD EPYC).", "PBEsol single point with Berry-phase polarisation, 9 runs (40 atoms, 3×3×3 k-mesh, spin-polarised): 4.1 to 5.3 min each on 16 vCPUs (AMD EPYC), summing to 41 min.", "Together these used 253 vCPU-hours."]}}